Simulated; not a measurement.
{"formula": "Rb3Ce2MgSe6", "space_group": "C2/m", "property": "relaxed structure and formation energy", "method": {"name": "r²SCAN+rVV10", "program": "dft", "known_error": "On compounds with a large volume per atom in our tests, it missed measured formation enthalpies by 0.06 eV per atom and volumes by 1.7% on average. Its competing phases and elements may have used any of our builds. Put on one zero, their energies agreed within 0.13 meV per atom in nine of ten, but about one magnetic run in fifty ended in another state."}, "notes": ["A learned potential took the relaxation's first steps, and DFT finished it. No distortion of lower symmetry was looked for, except any that an order of spins or orbitals brings, so the crystal may be unstable against one.", "The hull is built from a list of measured and predicted phases of these elements, in the same method. Most of those were relaxed by a learned potential and then loosely by DFT, which in a few left the potential's cell as it was.", "The states at the Fermi level are averaged over about 0.1 eV.", "A label such as Rb1 counts that element's sites, in the structure's order.", "The formation energy is relative to bcc Rb, fcc Ce, hcp Mg and trigonal Se.", "Our list of phases has no other structure of this formula, so none was compared.", "r²SCAN leaves the 4f electron of trivalent Ce at the Fermi level, which can make an insulator a metal. A partly filled 4f shell has several states in r²SCAN, and a calculation can end in one that is up to 0.1 eV per atom above the lowest.", "r²SCAN+rVV10 can give a metal moments that are too large, or that the real one lacks, and can choose the wrong order.", "The moment on Ce is the spin alone, without the orbital moment, which opposes the spin and is usually larger."], "caution": "Some of these results are doubtful; see the notes after them.", "structure": {"cell": {"a": 7.34, "b": 12.721, "c": 8.239, "beta": 107.33}, "sites": [["Rb", "2a", 0, 0, 0], ["Rb", "4g", 0, 0.333, 0], ["Ce", "4h", 0, 0.1666, 0.5], ["Mg", "2d", 0, 0.5, 0.5], ["Se", "4i", 0.2393, 0, 0.6962], ["Se", "8j", 0.2282, 0.3368, 0.6957]], "relaxed_in": "r²SCAN+rVV10", "before_relaxation": {"source": "a calculated one from the Alexandria database", "space_group": "C2/m", "cell": {"a": 7.426, "b": 12.859, "c": 8.331, "beta": 107.28}, "sites": [["Rb", "2a", 0, 0, 0], ["Rb", "4g", 0, 0.3335, 0], ["Ce", "4h", 0, 0.1667, 0.5], ["Mg", "2d", 0, 0.5, 0.5], ["Se", "4i", 0.2371, 0, 0.6936], ["Se", "8j", 0.2281, 0.3364, 0.6936]]}}, "values": {"formation_energy_eV_per_atom": -1.767, "energy_above_hull_meV_per_atom": 20, "cohesive_energy_eV_per_atom": 4.2, "band_gap_eV": 0.0, "states_at_fermi_level_per_eV_per_atom": 0.91, "unenhanced_sommerfeld_coefficient_mJ_per_K2_per_mol_of_atoms": 2.13, "density_g_per_cm3": 4.68, "volume_Å3_per_atom": 30.6, "magnetic_order": "antiferromagnetic", "kind_of_order_is_decided_in_this_method": false, "net_moment_μB_per_formula_unit": 0.0, "dimensions_of_bonding": 3, "is_polar": false, "nearest_neighbours_Å": {"Mg–Se": 2.85, "Ce–Se": 2.91, "Rb–Se": 3.4}, "neighbours": {"Rb1": "6 Se (4 at 3.41 and 2 at 3.46 Å) [RbSe₆ octahedron, angles 75 to 105°]", "Rb2": "6 Se (2 at 3.40, 2 at 3.41 and 2 at 3.46 Å) [RbSe₆ octahedron, angles 75 to 104°]", "Ce": "6 Se (2 at 2.91 and 4 at 2.92 Å) [CeSe₆ octahedron, angles 84 to 95°]", "Mg": "6 Se at 2.85 Å [MgSe₆ octahedron, angles 86 to 94°]", "Se1": "1 Mg at 2.85 Å, 2 Ce at 2.92 Å and 3 Rb (2 at 3.40 and 1 at 3.46 Å)", "Se2": "1 Mg at 2.85 Å, 2 Ce at 2.91 and 2.92 Å and 3 Rb (2 at 3.41 and 1 at 3.46 Å)"}, "lowest_mixture_of_other_formulas": [{"formula": "RbCeSe2", "space_group": "R-3m", "share_of_atoms": 0.635, "formation_energy_eV_per_atom": -2.017, "structure_is_from": "the Materials Project"}, {"formula": "Rb2Mg3Se4", "space_group": "Ibam", "share_of_atoms": 0.25, "formation_energy_eV_per_atom": -1.493, "structure_is_by_analogy": true}, {"formula": "Rb2Se3", "space_group": "Cmc2_1", "share_of_atoms": 0.079, "formation_energy_eV_per_atom": -0.967, "structure_is_from": "the Materials Project"}, {"formula": "RbCe2Se6", "space_group": "Immm", "share_of_atoms": 0.036, "formation_energy_eV_per_atom": -1.583, "structure_is_by_analogy": true}], "energy_above_that_mixture_meV_per_atom": 20}, "notes_on_the_results": {"notes": ["Through its 6 Se, Ce shares edges with 3 Ce and 3 Mg. Through its 6 Se, Mg shares edges with 6 Ce. That count leaves out Rb.", "The magnetic order is undecided, since the states that were compared may fill their orbitals differently.", "Any gap is under 0.05 eV. Its Fermi level lies less than 0.1 eV above a gap of about 0.9 eV, with 2 electrons between them for every 24 atoms, and less than 0.1 eV below a gap of about 0.6 eV, with 2 holes between them for every 24 atoms."]}, "run_times": {"relaxation_and_ground_state": ["The learned potential PET-MAD, first guess at the structure, which DFT may not use (12 atoms): 10 s on 4 vCPUs (AMD EPYC).", "r²SCAN+rVV10 single point (12 atoms, 3×3×3 k-mesh, spin-polarised): 39 s on 4 vCPUs (Intel Xeon).", "r²SCAN+rVV10 single point, 13 runs: from 14 s (12 atoms, 135 k-points, light settings) to 3.1 min (24 atoms, 90 k-points, spin-polarised, light settings) on 16 vCPUs (Intel Xeon), summing to 15 min.", "r²SCAN+rVV10 relaxation (12 atoms, 5×5×5 k-mesh, spin-polarised, 4 steps): 67 s on 16 vCPUs (Intel Xeon).", "r²SCAN+rVV10 single point, 3 runs (24 atoms, spin-polarised): from 1.9 min (120 k-points) to 2.5 min (80 k-points, light settings) on 16 vCPUs, summing to 6.9 min.", "r²SCAN+rVV10 single point with band energies (24 atoms, 120 k-points, bands at 200 k-points, spin-polarised): 2.6 min on 16 vCPUs (AMD EPYC).", "Together these used 6.8 vCPU-hours."]}}